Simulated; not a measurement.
{"series": "Loss of NMe2 from Zr(NMe2)ₙ(OMe)₄₋ₙ as a radical, in the gas", "what_changes": "the number of NMe2 ligands, n", "about": "These values are gathered from the members' own records, and the series may have further members that aren't given here. A pair of members is compared in the methods that have both. The methods disagree on it if two put it in opposite orders, each by more than any stated margin, and it's otherwise too close to tell if one is within that margin. Signs are counted likewise. A percentage is null where the mean size is within the margin. Agreement between methods doesn't show that they're right.", "quantities": [{"quantity": "the reaction's enthalpy at 298 K, in kJ/mol", "methods_and_checks": ["Single points, in Gaussian bases, on PBE0-D3(BJ) structures, with shared vibrational and spin–orbit terms. CCSD(T) is in a triple-zeta basis, with MP2's correction to quadruple zeta. A member may never have been made. The check that follows covers only the members that are marked as within it. On 30 measured transition metals' bond enthalpies (nearly all to F, Cl or methyl, and none of them to Zr or Hf), ωB97M-V is off by a mean of 18 kJ/mol (4.8%), and passes the marks that were set beforehand."], "members": [{"member": "Zr(NMe2)(OMe)3", "ωB97M-V": 351.2, "PBE0-D3(BJ)": 338.9, "r²SCAN-D4": 328.5, "ωB97M(2)": 354.2, "CCSD(T)": 356.7}, {"member": "Zr(NMe2)3(OMe)", "ωB97M-V": 364.6, "PBE0-D3(BJ)": 348.0, "r²SCAN-D4": 337.7, "ωB97M(2)": 367.7, "CCSD(T)": 368.0}, {"member": "Zr(NMe2)4", "ωB97M-V": 367.7, "PBE0-D3(BJ)": 350.6, "r²SCAN-D4": 339.1, "ωB97M(2)": 370.3, "CCSD(T)": 369.7}], "agreement": {"margin": 4.0, "all methods": {"on_each_member's_sign": {"agree": 3, "disagree": 0}, "on_each_pair's_order": {"agree": 2, "disagree": 0, "too_close_to_tell": 1}}, "PBE0-D3(BJ) against ωB97M-V": {"on_each_member's_sign": {"agree": 3, "disagree": 0}, "on_each_pair's_order": {"agree": 2, "disagree": 0, "too_close_to_tell": 1}, "mean_difference": -15.3, "mean_absolute_difference_as_percent_of_the_mean_size": 4.2, "mean_absolute_difference_in_changes_between_members_as_percent_of_their_mean_size": 29.1}, "r²SCAN-D4 against ωB97M-V": {"on_each_member's_sign": {"agree": 3, "disagree": 0}, "on_each_pair's_order": {"agree": 2, "disagree": 0, "too_close_to_tell": 1}, "mean_difference": -26.1, "mean_absolute_difference_as_percent_of_the_mean_size": 7.2, "mean_absolute_difference_in_changes_between_members_as_percent_of_their_mean_size": 35.8}, "ωB97M(2) against ωB97M-V": {"on_each_member's_sign": {"agree": 3, "disagree": 0}, "on_each_pair's_order": {"agree": 2, "disagree": 0, "too_close_to_tell": 1}, "mean_difference": 2.9, "mean_absolute_difference_as_percent_of_the_mean_size": 0.8, "mean_absolute_difference_in_changes_between_members_as_percent_of_their_mean_size": 3.0}, "CCSD(T) against ωB97M-V": {"on_each_member's_sign": {"agree": 3, "disagree": 0}, "on_each_pair's_order": {"agree": 2, "disagree": 0, "too_close_to_tell": 1}, "mean_difference": 3.63, "mean_absolute_difference_as_percent_of_the_mean_size": 1.0, "mean_absolute_difference_in_changes_between_members_as_percent_of_their_mean_size": 21.2}}}, {"quantity": "the length of the bond that breaks, in Å", "methods_and_checks": ["Relaxed in PBE0-D3(BJ), in the DFT code. On 33 measured gas-phase bond lengths, PBE0-D3(BJ) is off by a mean of 0.009 Å (0.5%), and passes the marks that were set beforehand."], "members": [{"member": "Zr(NMe2)(OMe)3", "PBE0-D3(BJ)": 2.045}, {"member": "Zr(NMe2)3(OMe)", "PBE0-D3(BJ)": 2.046}, {"member": "Zr(NMe2)4", "PBE0-D3(BJ)": 2.056}]}]}